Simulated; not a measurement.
{"formula": "Sr2Mg3In4Al", "space_group": "P-4m2", "property": "optical response and colour of a metal", "method": {"name": "r²SCAN", "program": "dft", "known_error": "In our tests on 21 metals, its reflectance near 633 nm missed the measured one by 4 percentage points in the median, but by 19 to 28 in copper, TiN and AuAl₂, and in an earlier test by 38 in VN."}, "notes": ["The spectrum is that of independent particles, without local fields or spin–orbit coupling. The free electrons' damping isn't calculated, but taken as 0.1 eV. The transitions between bands are smeared by 0.1 eV, and their lifetimes, which would smooth peaks and dips, are left out.", "A reflectance is a flat surface's at normal incidence, and the colour is that of its mirror reflection in daylight. They and ε are means over polarisations. The film is free-standing and has that mean ε, and the sunlight is AM1.5G. The sphere is far smaller than the wavelength, and a value for a range is a mean over photon energy. The dip is the lowest clear local minimum from 390 to 750 nm, and its place is only rough.", "The lowest plasmon is taken as the first energy at which ε₁ rises through zero with an ε₂ under 2, or under 5 if that zero is sharp. The strongest peak of energy loss can lie far higher. Over 8 eV ε₁ often grazes zero, so the plasmon can be many eV wide, and another zero could have counted. Its energy hasn't been tested against measurement."], "structure": {"cell": {"a": 4.622, "c": 12.65}, "sites": [["Sr", "2g", 0, 0.5, 0.2432], ["Mg", "1a", 0, 0, 0], ["Mg", "2g", 0, 0.5, 0.6419], ["In", "1c", 0.5, 0.5, 0.5], ["In", "1d", 0, 0, 0.5], ["In", "2g", 0, 0.5, 0.8644], ["Al", "1b", 0.5, 0.5, 0]], "relaxed_in": "r²SCAN", "starting_structure": "a calculated one from the Alexandria database"}, "values": {"unscreened_plasma_energy_of_free_electrons_eV": 4.45, "least_unscreened_plasma_energy_over_polarisations_eV": 2.29, "polarisation_of_plasmon_and_onset": "across c", "lowest_plasmon_eV": 11.01, "interband_onset_eV": null, "reflectance_percent": {"450 nm": 64, "550 nm": 58, "633 nm": 52, "650 nm": 52}, "permittivity_at_633_nm": {"ε1": 3.3, "ε2": 21}, "dip_in_reflectance": {"wavelength_nm": 660, "reflectance_percent": 52}, "interband_ε2": {"0.5 eV": 37, "0.75 eV": 23, "1 eV": 25, "1.25 eV": 22, "1.5 eV": 22, "2 eV": 21, "3 eV": 14, "5 eV": 2.9}, "colour_CIELAB": {"L*": 80, "a*": -4, "b*": -6, "C*": 7}, "sunlight_absorbed_by_an_opaque_piece_percent": 39, "daylight_through_a_10_nm_film_percent": 17, "width_of_hyperbolic_range_eV": 0.0, "absorption_of_a_small_sphere_in_water_um2_per_um3": {"400 to 700 nm": 13, "700 to 1350 nm": 5.8}, "mean_interband_ε2_from_800_to_2500_nm": 24}, "ground_state": {"method": "r²SCAN", "program": "dft", "energy_above_hull_meV_per_atom": 46, "magnetic_order": "none"}, "notes_on_the_results": {"notes": ["The free electrons' plasma energy is 4.45 eV (5.2 across c and 2.3 along c). The plasmon is given for light polarised across c, where the crystal conducts best. That polarisation's ε₁ first rises through zero at 1.86 eV, but with an ε₂ of 17 that is too damped to count as a plasmon. The lowest zero that is sharp, or has little loss, is the plasmon at 11.01 eV.", "Up to 8 eV, the mean ε₂ of the transitions between bands has a local peak of 27 at 2.3 eV. For light polarised across c, the ε₂ of the transitions between bands is already over 1 at 0.3 eV, the lowest energy that is looked at, so no onset is given. A clear window, in which it stays under 1 just above the plasmon, is looked for only where the plasmon lies under 5 eV.", "At 633 nm, depending on the polarisation, it reflects 51% across c and 54% along c, a contrast of 4 points by the unrounded values.", "The absorption of a small sphere of it in water has no strong, clear peak between 0.5 and 5 eV, but rises to 155 μm² per μm³ by 5 eV. The sphere's plasmon needs ε₁ near −3.5 and a small ε₂.", "From 0.40 eV to 1.86 eV, ε₁ is negative for one polarisation and positive for another, and that is the widest of several such stretches. But to count as hyperbolic it has to be larger in size than ε₂ in both, and no such range is 0.05 eV wide. Within that stretch it comes nearest at 1.00 eV, where ε is −13 + 27i across c and 12 + 26i along c."]}, "run_times": {"this_property": ["r²SCAN single point with independent-particle optics (10 atoms, 256 k-points, 128-point k-mesh for the optics, 139 bands, k·p interpolation between the k-points): 95 s on 4 vCPUs (AMD EPYC)."]}}